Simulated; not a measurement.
{"material": "amorphous SiO₂/largely crystalline HfO₂ with an oxide layer of 50% B and 50% Ra", "family": "dipole layers between amorphous silica and largely crystalline hafnia", "design": {"dopant": "Ra", "codopant": "B", "share": 50}, "added_cations_1e14_per_cm2": {"B": 3.63, "Ra": 3.63}, "method": "Learned potentials made this structure. NEP89 quenched the two films, and PET-MAD relaxed them, and then, with every mass set to 25 u, melted the middle of the stack at 5000 K, held it at 3200 K for 4.5 ps, cooled it to 1400 K in 9 ps and then to 100 K, and relaxed it. r²SCAN at 500 eV (PAW, Γ point, dipole correction) then relaxed it for up to 12 steps, towards 0.12 eV/Å. Atoms tagged 0 stayed where the potentials put them, and those tagged 2 moved as one body. The undoped stacks' and crystalline oxides' values were calculated beforehand in the DFT code, with the same PAW files. A threshold shift is the vacuum step of a blank, which is the same stack with a layer of HfO₂, less this stack's.", "check_against_measurements": "This method missed its check: for six elements, differences between mean shifts were 0.32 V off, where 0.25 was allowed and predicting no change gives 0.44. That supports a large change's direction, and not its size. The other quantities are unchecked. No measured shift was compared for B. No measured shift was compared for Ra.", "limits": "There is no silicon channel, gate metal or fixed charge, and the layer was put at the interface by hand. The potentials have no explicit long-range electrostatics. PET-MAD's energies favour large dipoles more than r²SCAN's do, so it probably exaggerates differences between layers. The slab's free faces can set its gap. The melt's height is fixed by an assumed volume for each oxide, which the added thickness mostly repeats.", "note": "This is one small glass. Its step scatters from glass to glass by 0.6 to 1.2 V, depending on the layer, so only the mean of many is a prediction. A state's shares are as the DFT code divides it among the atoms, and another division would give other shares.", "zero_of_the_shifts": "The blank only adds HfO₂ to HfO₂, which should shift nothing, yet its vacuum step lies 0.26 ± 0.05 V from that of the stack with no layer, for an unknown cause. So the zero of these shifts is unsure by about that much, and those from the blank were mostly more negative than the measured ones.", "threshold_shift_of_all_cells_V": {"mean": -0.933, "standard_error": 0.08, "cells": 128, "mean_from_the_stack_with_no_layer": -0.669}, "r2SCAN": {"vacuum_step_hafnia_less_silica_eV": 0.155, "slab_gap_eV": 3.686, "highest_filled_state_shares": {"O": 0.95, "Si": 0.0, "Hf": 0.05, "Ra": 0.0, "B": 0.0}, "lowest_empty_state_shares": {"O": 0.66, "Si": 0.08, "Hf": 0.06, "Ra": 0.18, "B": 0.02}, "threshold_shift_V": -2.06, "largest_force_left_eV_per_angstrom": 0.108, "dopants": {"B": {"effective_coordination_number": 2.95, "oxygen_bond_angstrom": 1.367, "share_of_its_oxygens_on_Si": 0.27, "share_of_its_oxygens_on_Hf": 0.55}, "Ra": {"effective_coordination_number": 5.68, "oxygen_bond_angstrom": 2.766, "share_of_its_oxygens_on_Si": 0.17, "share_of_its_oxygens_on_Hf": 0.78}}, "Si_O_Si_bridges": 44, "oxygens_on_one_Si": 8, "O_O_bonds": 0}, "structure_from_the_learned_potentials": {"cell_angstrom": [10.5, 10.5, 30.0], "elements": "O O O O O Si O Si O O O O Si O Si O Si O Si O O O O Si O Si Si Si O Si O O O Si O Si Si O Si Si O O Si O O Si O Si O O O O O O O Si Si O O O O Si O O O O O O Si O O Si O Hf O O O O Hf Hf O O Hf O O Hf O O Hf O Hf O O O O O Hf O Hf O O O O O O O Hf O O O Hf Hf Hf O O Hf O Hf Hf O O O Hf Hf Hf O O O O O O Hf Hf Hf O O Hf O O O O O O Hf O Ra O O Ra O O B O O B O Ra O Ra O B B", "tags": "000101110101011001100000000101101110000000101101110011000101111110111101122221211211221121212222121122221221211221121212221111222112111211111212111111111111111111", "positions_angstrom": [[1.98, 3.914, 8.259], [7.871, 2.614, 8.377], [5.545, 5.747, 6.881], [4.774, 7.763, 10.479], [4.013, 0.08, 6.301], [1.1, 0.988, 12.424], [4.553, 4.459, 11.204], [0.864, 3.881, 13.123], [9.98, 6.447, 5.499], [7.708, 3.298, 12.752], [4.756, 4.007, 8.649], [4.549, 2.589, 13.068], [0.583, 4.335, 8.989], [6.702, 9.462, 10.564], [3.274, 7.968, 11.041], [0.914, 9.46, 9.238], [7.845, 2.907, 6.762], [0.435, 2.312, 13.146], [2.008, 10.498, 9.816], [8.814, 4.104, 6.241], [8.344, 1.584, 5.926], [6.611, 7.559, 8.558], [1.002, 4.284, 5.845], [5.262, 9.753, 6.917], [1.362, 9.98, 6.725], [8.335, 0.04, 6.449], [10.143, 5.045, 6.34], [7.378, 2.04, 11.725], [5.351, 8.254, 6.293], [7.466, 7.219, 13.654], [9.989, 4.65, 12.729], [2.798, 0.661, 8.552], [8.453, 4.345, 10.499], [6.377, 9.812, 12.122], [2.721, 9.777, 19.468], [9.176, 7.733, 6.138], [5.084, 4.227, 7.079], [10.095, 8.07, 7.434], [2.203, 3.553, 6.671], [0.196, 9.522, 7.79], [6.27, 3.27, 6.511], [4.989, 9.603, 8.504], [4.005, 1.307, 12.182], [9.394, 0.018, 7.704], [8.664, 1.764, 10.788], [4.85, 3.258, 10.14], [2.123, 1.965, 6.366], [3.896, 4.055, 12.638], [7.231, 0.666, 12.591], [6.268, 2.549, 10.635], [6.756, 10.362, 6.788], [8.835, 9.25, 5.52], [3.058, 7.639, 12.614], [4.901, 10.468, 12.275], [10.26, 2.956, 9.161], [2.582, 0.539, 6.953], [6.294, 7.138, 7.011], [2.904, 9.533, 10.757], [7.734, 7.048, 6.33], [4.16, 5.08, 13.821], [6.594, 8.492, 13.022], [8.47, 4.658, 12.107], [7.711, 6.02, 12.51], [2.268, 3.965, 12.309], [1.217, 1.037, 10.803], [10.331, 5.324, 7.942], [3.874, 1.987, 10.664], [0.758, 5.181, 10.332], [8.755, 2.931, 9.671], [10.481, 4.838, 18.483], [3.7, 4.014, 6.263], [5.784, 8.593, 9.516], [0.017, 2.217, 18.631], [1.859, 7.311, 22.973], [5.357, 0.628, 24.501], [0.109, 0.941, 22.674], [5.356, 3.435, 24.439], [10.445, 4.105, 16.22], [8.86, 2.06, 22.968], [3.667, 3.515, 20.231], [0.371, 7.173, 11.515], [1.857, 0.628, 24.496], [1.849, 5.836, 18.788], [2.633, 0.902, 12.941], [5.361, 8.688, 24.447], [5.36, 7.312, 22.977], [8.939, 7.924, 13.869], [1.828, 7.512, 20.807], [3.61, 9.976, 24.072], [1.79, 5.686, 16.527], [0.111, 9.978, 24.07], [1.448, 1.07, 17.2], [3.609, 0.942, 22.681], [8.86, 5.875, 24.498], [5.354, 5.874, 24.501], [7.113, 8.72, 22.496], [2.932, 6.598, 14.334], [0.109, 6.194, 22.679], [8.782, 0.784, 19.216], [1.718, 4.723, 20.45], [1.858, 5.874, 24.494], [3.609, 6.195, 22.678], [1.855, 3.435, 24.433], [7.108, 6.196, 22.685], [2.33, 6.939, 10.196], [3.602, 3.464, 22.483], [0.106, 4.724, 24.063], [5.52, 7.319, 20.917], [0.109, 8.715, 22.493], [8.809, 7.543, 20.895], [10.377, 3.656, 20.371], [3.605, 4.725, 24.065], [5.358, 2.06, 22.972], [7.045, 1.507, 18.153], [0.174, 10.392, 19.811], [7.11, 9.978, 24.077], [5.416, 4.567, 20.029], [1.858, 2.06, 22.965], [5.576, 0.931, 19.366], [1.862, 8.686, 24.442], [8.858, 3.436, 24.437], [0.104, 3.466, 22.48], [1.884, 1.015, 19.264], [7.114, 8.637, 20.219], [0.038, 8.45, 20.213], [9.107, 2.056, 20.77], [7.107, 3.469, 22.486], [7.109, 0.945, 22.687], [8.861, 8.687, 24.45], [0.586, 7.591, 18.489], [5.294, 9.393, 19.35], [7.107, 4.725, 24.07], [7.01, 5.529, 20.547], [3.718, 8.267, 20.263], [3.45, 7.155, 18.644], [8.864, 0.629, 24.498], [0.184, 8.271, 13.111], [5.195, 2.096, 20.884], [8.64, 9.179, 18.906], [3.999, 7.454, 15.598], [0.283, 10.216, 12.953], [3.618, 8.718, 22.491], [8.396, 4.34, 17.328], [8.86, 7.314, 22.978], [3.748, 1.812, 18.862], [8.838, 7.376, 16.957], [7.231, 0.148, 20.363], [1.397, 4.674, 14.478], [5.256, 5.666, 17.229], [9.533, 0.83, 17.02], [6.993, 6.642, 15.046], [0.165, 1.418, 17.459], [8.786, 4.76, 20.528], [3.252, 4.43, 18.462], [1.139, 6.456, 10.652], [1.865, 2.236, 20.803], [7.896, 2.386, 15.661], [7.08, 6.8, 18.974], [2.381, 9.056, 16.734], [1.194, 7.69, 14.66], [1.057, 4.812, 15.831], [9.722, 4.406, 17.427]]}, "structure_after_r2SCAN": {"cell_angstrom": [10.5, 10.5, 30.0], "elements": "O O O O O Si O Si O O O O Si O Si O Si O Si O O O O Si O Si Si Si O Si O O O Si O Si Si O Si Si O O Si O O Si O Si O O O O O O O Si Si O O O O Si O O O O O O Si O O Si O Hf O O O O Hf Hf O O Hf O O Hf O O Hf O Hf O O O O O Hf O Hf O O O O O O O Hf O O O Hf Hf Hf O O Hf O Hf Hf O O O Hf Hf Hf O O O O O O Hf Hf Hf O O Hf O O O O O O Hf O Ra O O Ra O O B O O B O Ra O Ra O B B", "tags": "000101110101011001100000000101101110000000101101110011000101111110111101122221211211221121212222121122221221211221121212221111222112111211111212111111111111111111", "positions_angstrom": [[1.98, 3.914, 8.259], [7.871, 2.614, 8.377], [5.545, 5.747, 6.881], [4.742, 7.761, 10.442], [4.013, 0.08, 6.301], [1.028, 1.1, 12.329], [4.546, 4.534, 11.21], [0.806, 3.999, 13.025], [9.98, 6.447, 5.499], [7.676, 3.409, 12.684], [4.756, 4.007, 8.649], [4.459, 2.698, 13.068], [0.583, 4.335, 8.989], [6.649, 9.507, 10.556], [3.23, 7.975, 10.982], [0.914, 9.46, 9.238], [7.845, 2.907, 6.762], [0.362, 2.438, 12.988], [1.997, 10.516, 9.808], [8.814, 4.104, 6.241], [8.344, 1.584, 5.926], [6.611, 7.559, 8.558], [1.002, 4.284, 5.845], [5.262, 9.753, 6.917], [1.362, 9.98, 6.725], [8.335, 0.04, 6.449], [10.143, 5.045, 6.34], [7.357, 2.106, 11.719], [5.351, 8.254, 6.293], [7.423, 7.292, 13.538], [9.932, 4.783, 12.635], [2.798, 0.661, 8.552], [8.43, 4.402, 10.408], [6.311, 9.9, 12.11], [2.662, 10.353, 19.227], [9.176, 7.733, 6.138], [5.084, 4.227, 7.079], [10.095, 8.07, 7.434], [2.203, 3.553, 6.671], [0.196, 9.522, 7.79], [6.27, 3.27, 6.511], [4.989, 9.603, 8.504], [3.944, 1.416, 12.177], [9.394, 0.018, 7.704], [8.649, 1.818, 10.793], [4.832, 3.32, 10.164], [2.123, 1.965, 6.366], [3.839, 4.188, 12.648], [7.188, 0.734, 12.563], [6.245, 2.596, 10.624], [6.756, 10.362, 6.788], [8.835, 9.25, 5.52], [2.976, 7.624, 12.518], [4.843, 10.578, 12.274], [10.26, 2.956, 9.161], [2.582, 0.539, 6.953], [6.294, 7.138, 7.011], [2.898, 9.563, 10.74], [7.734, 7.048, 6.33], [4.072, 5.207, 13.838], [6.497, 8.569, 12.991], [8.424, 4.755, 12.009], [7.647, 6.118, 12.361], [2.232, 4.07, 12.251], [1.212, 1.113, 10.711], [10.331, 5.324, 7.942], [3.837, 2.066, 10.648], [0.762, 5.202, 10.308], [8.752, 2.961, 9.663], [10.441, 5.45, 18.321], [3.7, 4.014, 6.263], [5.772, 8.594, 9.522], [0.05, 2.844, 18.425], [1.831, 7.945, 22.774], [5.328, 1.262, 24.302], [0.08, 1.575, 22.476], [5.327, 4.069, 24.24], [10.229, 4.602, 16.116], [8.831, 2.695, 22.769], [3.644, 4.112, 20.042], [0.323, 7.244, 11.39], [1.828, 1.262, 24.297], [1.821, 6.41, 18.609], [2.55, 1.003, 12.881], [5.332, 9.322, 24.248], [5.331, 7.946, 22.779], [8.881, 8.029, 13.709], [1.788, 8.139, 20.612], [3.581, 10.61, 23.874], [1.728, 6.027, 16.265], [0.082, 10.612, 23.872], [1.364, 1.564, 16.987], [3.58, 1.576, 22.482], [8.831, 6.509, 24.299], [5.326, 6.508, 24.302], [7.084, 9.354, 22.297], [2.846, 6.771, 14.368], [0.08, 6.828, 22.48], [8.75, 1.396, 19.002], [1.704, 5.358, 20.283], [1.829, 6.508, 24.295], [3.58, 6.829, 22.479], [1.827, 4.069, 24.235], [7.08, 6.83, 22.487], [2.289, 6.994, 10.075], [3.574, 4.098, 22.285], [0.078, 5.358, 23.864], [5.492, 7.942, 20.726], [0.08, 9.349, 22.294], [8.794, 8.185, 20.703], [10.354, 4.262, 20.194], [3.576, 5.359, 23.866], [5.329, 2.694, 22.773], [6.972, 2.128, 17.97], [0.134, 11.02, 19.623], [7.082, 10.612, 23.878], [5.394, 5.176, 19.841], [1.829, 2.694, 22.766], [5.55, 1.535, 19.199], [1.833, 9.32, 24.243], [8.829, 4.07, 24.238], [0.075, 4.1, 22.281], [1.861, 1.612, 19.041], [7.089, 9.251, 20.019], [0.01, 9.078, 19.989], [9.079, 2.684, 20.557], [7.078, 4.103, 22.287], [7.08, 1.58, 22.488], [8.832, 9.321, 24.251], [0.548, 8.171, 18.27], [5.25, 10.012, 19.174], [7.078, 5.359, 23.871], [6.994, 6.137, 20.379], [3.683, 8.866, 20.05], [3.418, 7.721, 18.466], [8.835, 1.263, 24.299], [0.127, 8.388, 12.968], [5.163, 2.716, 20.699], [8.623, 9.798, 18.7], [3.953, 7.775, 15.437], [0.175, 10.335, 12.79], [3.589, 9.352, 22.292], [8.277, 4.992, 17.348], [8.831, 7.948, 22.78], [3.726, 2.396, 18.664], [8.803, 7.891, 16.811], [7.216, 0.764, 20.165], [1.29, 4.75, 14.396], [5.299, 6.146, 17.145], [9.427, 1.552, 16.84], [6.995, 6.67, 14.918], [0.117, 2.031, 17.258], [8.781, 5.386, 20.404], [3.193, 4.985, 18.275], [1.111, 6.508, 10.574], [1.841, 2.841, 20.596], [7.687, 3.118, 15.626], [7.07, 7.42, 18.816], [2.37, 9.529, 16.568], [1.154, 7.985, 14.525], [0.917, 5.125, 15.686], [9.6, 4.988, 17.348]]}, "run_times": ["melt and quench of 2 cells with the learned potential PET-MAD, 64 runs (162 atoms): 3,363 to 5,382 s each on 4 vCPUs (AMD EPYC).", "r²SCAN relaxation, 128 runs (162 atoms): 277 to 1,927 s each on 16 vCPUs (AMD EPYC, Intel Xeon).", "HSE06 single point, 4 runs (162 atoms): 402 to 919 s each on 16 vCPUs (AMD EPYC, Intel Xeon)."]}